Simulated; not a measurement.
{"formula": "Sr2Au4Ga3Sb", "space_group": "P-4m2", "property": "Bader charges", "method": {"name": "r²SCAN, with Bader's analysis of the density", "program": "our DFT code", "known_error": "In our tests on over 100 crystals, our DFT code's and VASP's mean charges of an element differed by 0.01 e in the median, and by about 0.3 e at most, in perchlorates, where our DFT code's match a calculation with all the electrons."}, "notes": ["Sites are numbered by element in the order of the structure's list, and are given only where an element's atoms differ by 0.05 e or more.", "A Bader charge is not an oxidation state: in a salt it's usually smaller, and in an alloy it also counts how the atoms share the space.", "Our own script averages the atoms' charges, and gives any maximum of the density on a bond between two like atoms of a non-metal or metalloid to those atoms.", "Electrons between the atoms, as in an electride, count as an atom's unless the density has a maximum there.", "The values leave out spin–orbit coupling."], "structure": {"cell": {"a": 4.578, "c": 10.741}, "sites": [["Sr", "2g", 0, 0.5, 0.2418], ["Au", "1a", 0, 0, 0], ["Au", "1b", 0.5, 0.5, 0], ["Au", "2g", 0, 0.5, 0.6478], ["Ga", "1c", 0.5, 0.5, 0.5], ["Ga", "2g", 0, 0.5, 0.8833], ["Sb", "1d", 0, 0, 0.5]], "relaxed_in": "r²SCAN", "starting_structure": "a calculated one from the Alexandria database"}, "values": {"mean_charges_e": {"Sr": 1.46, "Au": -0.99, "Ga": 0.34, "Sb": 0.0}, "charges_of_unlike_sites_e": {"Au1": -0.91, "Au2": -0.9, "Au3": -1.07, "Ga1": 0.22, "Ga2": 0.4}, "mean_basin_volumes_Å3": {"Sr": 19.3, "Au": 27.2, "Ga": 17.3, "Sb": 26.1}}, "ground_state": {"method": "r²SCAN", "program": "our DFT code", "energy_above_hull_meV_per_atom": 63, "magnetic_order": "none"}, "run_times": {"this_property": ["Our DFT code, r²SCAN single point with Bader charges (10 atoms, 384 k-points): 80 s on 4 vCPUs (Intel Xeon)."]}}